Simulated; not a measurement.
{"formula": "KNa2SnF8", "space_group": "P2/m", "property": "Mössbauer parameters", "of": {"nucleus": "119Sn"}, "method": {"name": "r²SCAN", "program": "dft", "known_error": "In our tests its isomer shifts missed 27 measured ones by 0.12 mm/s on average, and its splittings were typically a quarter off, and too large for tin(II)."}, "notes": ["The parameters are for atoms at rest. Velocities are for the γ ray of 23.87 keV. The splitting has the sign of eQVzz, for the excited level's tabulated quadrupole moment Q of −132 mb (Stone, IAEA, INDC(NDS)-0833, 2021).", "The hyperfine field rests on the calculated magnetic order, leaves out its orbital and dipolar parts, and isn't given as a value. At Sb in Pd₂MnSb it was 15% too large (Phys. Rev. C 13, OSTI 7362589).", "The isomer shift is against CaSnO₃ or SnO₂, from the density at the nucleus by a straight line that is fitted to the measured shifts of 27 sites. How well it ranks similar crystals hasn't been tested.", "Spin–orbit coupling is left out, which can move the gradients at and beside Sn. In our tests it moved some heavy elements' by next to nothing, and Bi's in Bi₂Se₃ by over half.", "The gradients are those of the magnetic state, whose order, uneven filling of the orbitals or slight distortion can give a site a gradient or an asymmetry that the structure's symmetry forbids.", "Where the asymmetry is near 1, the signs and Vzz's axis say little.", "The remaining notes are on the crystal's structure and ground state.", "Where the moments lie on non-metals, the gap in r²SCAN can be far narrower than a hybrid functional's.", "r²SCAN can choose the wrong magnetic order, or give one to a crystal that really has none."], "structure": {"cell": {"a": 4.98, "b": 7.55, "c": 4.988, "beta": 90.88}, "sites": [["K", "1a", 0, 0, 0], ["Na", "2l", 0.5, 0.2781, 0.5], ["Sn", "1b", 0, 0.5, 0], ["F", "2m", 0.3089, 0, 0.4485], ["F", "2n", 0.2487, 0.5, 0.3125], ["F", "4o", 0.2144, 0.3079, 0.8408]], "relaxed_in": "r²SCAN", "starting_structure": "a calculated one from the Alexandria database"}, "values": {"sites": {"Sn": {"isomer_shift_mm_per_s": -0.3, "quadrupole_splitting_mm_per_s": -0.27, "Vzz_1e21_V_per_m2": 2.93, "asymmetry": 0.84, "Vzz_axis": "at 51° to its shortest bond (to F)", "contact_hyperfine_field_T": null}}}, "ground_state": {"method": "r²SCAN", "program": "dft", "energy_above_hull_meV_per_atom": 21, "magnetic_order": "antiferromagnetic"}, "notes_on_the_results": {"notes": ["At Sn the calculation gives a contact hyperfine field of zero.", "By Löwdin's projections, Sn's valence shell holds 0.71 s and 1.22 p electrons, of which the p orbital along the axis of Vzz holds 0.40 electrons, and the two across it 0.41 each on average. These counts move charge from anions to cations, so they compare only between sites with like neighbours, and to about 0.03 electron. In our tests an imbalance of under 0.2 electron followed the gradient poorly. In a few test crystals an s electron was worth about +3.6 mm/s of shift, and a p electron −0.4."]}, "run_times": {"this_property": ["r²SCAN single point with electric field gradients (24 atoms, 112 k-points, spin-polarised): 41 s on 16 vCPUs (Intel Xeon).", "r²SCAN single point (24 atoms, 112 k-points, spin-polarised): 38 s on 16 vCPUs (AMD EPYC).", "Together these used 21 vCPU-minutes."]}}